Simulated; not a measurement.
{"formula": "KInBr3", "space_group": "P-3", "property": "point defect", "of": {"defect": "interstitial H"}, "method": {"name": "DD-RSH-CAM supercell at one k-point, with the atoms held where r²SCAN+rVV10 left them after a search in PBEsol, and corrected for its size", "program": "VASP 6.6.1, with our DFT code for the band gap and the permittivities, and pydefect 0.10.1 for the correction", "known_error": "Hydrogen's levels were 0.13 eV from measured ones on average in eight semiconductors, though in wide gaps it came out deep where a shallow state is also seen."}, "notes": ["Charges from +1 to −1 were calculated, in a supercell of 60 atoms whose images lie 13.7 Å apart. There, at one mean-value k-point, away from Γ, VASP relaxed 14 defect structures with PBEsol, and then, with r²SCAN+rVV10, the best at each charge that the defect held. A relaxation stops, often at its first step in the second functional, once it is predicted to gain under 4 meV more in the first or 8 meV in the second, and that gain is counted. One that runs out of steps may have up to 50 meV left. The size correction (after Kumagai and Oba) uses a static permittivity of 6.9 to 7.7 by axis.", "Only its likeliest places were calculated, so a lower one may have been missed. Only the nearest neighbours are listed, so longer bonds may be left out.", "The remaining notes are on the crystal's structure and ground state.", "The gap of a halide in r²SCAN+rVV10 is typically 25 to 35% too narrow, by our tests."], "structure": {"cell": {"a": 8.469, "c": 10.733}, "sites": [["K", "2c", 0, 0, 0.2379], ["K", "2d", "1/3", "2/3", 0.3714], ["In", "2d", "1/3", "2/3", 0.7428], ["In", "2d", "1/3", "2/3", 0.997], ["Br", "6g", 0.086, 0.3898, 0.1243], ["Br", "6g", 0.0956, 0.3811, 0.6193]], "relaxed_in": "r²SCAN+rVV10", "starting_structure": "a calculated one from the Materials Project"}, "values": {"host_band_gap_eV": 4.67, "stable_charges": [1, -1], "further_charges_may_be_stable": true, "transition_levels": [{"charges": "+1/-1", "above_valence_band_eV": 3.15, "below_conduction_band_eV": 1.52}]}, "ground_state": {"method": "r²SCAN+rVV10", "program": "our DFT code", "energy_above_hull_meV_per_atom": 0, "magnetic_order": "none"}, "notes_on_the_results": {"notes": ["VASP then ran DD-RSH-CAM on three of the defect's structures and on the perfect cell, with the atoms held. Those are the states that were stable in r²SCAN or might become so, and the hybrid hasn't tested any other charge. The valence-band top is the perfect cell's highest level, moved by r²SCAN's step from its k-point to the true top, and the gap of 4.7 eV is DD-RSH-CAM's by our DFT code. DD-RSH-CAM's share of exact exchange falls from 100% at short range to 29% at long range, which is the inverse of the crystal's electronic permittivity, and is half way between at 0.4 Å.", "As the Fermi level rises through the gap, the defect's charge goes from +1 to −1. (+1/−1) lies 3.15 eV above the valence-band top and 1.52 eV below the conduction-band bottom. It takes more than one electron at once, but there the charge 0 lies 0.02 eV higher, so near that a negative U isn't shown.", "Counting from the valence-band top, the study from r²SCAN+rVV10's energies, in HSE06's gap of 3.3 eV, has (+1/0) at 2.19 eV; (0/−1) at 2.27 eV. That puts (+1/0) 1.13 eV and (0/−1) 1.06 eV below HSE06's conduction-band bottom.", "At a charge of +1, it has 1 Br at 1.50 Å, and one In atom has moved 1.0 Å away from it. At a charge of −1, it has 1 In at 1.77 Å, and one Br atom has moved 0.9 Å away from it."]}, "run_times": {"this_property": ["Our DFT code, r²SCAN DFPT permittivity and Born charges with their ground state (20 atoms, 24 k-points, further k-points of its own for the field's response): 21 s on 16 vCPUs (AMD EPYC).", "Our DFT code, RPA@r²SCAN dielectric matrix at one q-point with its ground state (20 atoms, 1 k-point, 2,781 empty bands, 100 eV screening cutoff): 73 s on 16 vCPUs (AMD EPYC).", "Our DFT code, DD-RSH-CAM single point (20 atoms, 18 k-points): 2.0 min on 32 vCPUs (Intel Xeon).", "Our DFT code, r²SCAN single point (20 atoms, 18 k-points): 10 s on 4 vCPUs (AMD EPYC).", "Our DFT code, r²SCAN single point (20 atoms, 72 k-points): 9 s on 16 vCPUs (AMD EPYC).", "Our DFT code, r²SCAN single point with band energies, 2 runs (20 atoms, 18 k-points): 9 s (bands at 14 k-points) and 15 s (bands at 37 k-points) on 16 vCPUs (AMD EPYC).", "Our DFT code, r²SCAN single point with band energies (20 atoms, 18 k-points, bands at 7 k-points): 14 s on 4 vCPUs (AMD EPYC).", "Our DFT code, HSE06 single point (20 atoms, 18 k-points): 53 s on 32 vCPUs (AMD EPYC).", "Our DFT code, r²SCAN single point with band energies (20 atoms, 36 k-points, bands at 4 k-points): 13 s on 4 vCPUs (AMD EPYC).", "Our DFT code, r²SCAN DFPT Γ-point phonons, permittivity and Born charges with their ground state (20 atoms, 24 k-points, further k-points of its own for the field's response): 55 s on 16 vCPUs (AMD EPYC).", "pydefect, finite-size charge corrections, 16 runs: 2 to 3 s each on 4 vCPUs, summing to 36 s.", "Its runs, timed or not, include those on the perfect crystal, and the semilocal search for the defect's structures."]}}